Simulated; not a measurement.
{"formula": "MnAuTe2", "space_group": "P2_1/m", "property": "magnetic ground state among collinear orders", "method": {"name": "r²SCAN+rVV10", "program": "dft", "known_error": "On metals of V to Ni other than oxides and halides in our tests, it told rightly whether a magnet has a net moment or is an antiferromagnet in 82 of 96, made strong magnets' net moments 14% too large on average, and gave moments to 13 of 22 that have no magnetic order. Its competing phases and elements may have used any of our builds. Put on one zero, their energies agreed within 0.13 meV per atom in nine of ten, but about one magnetic run in fifty ended in another state."}, "notes": ["The moments are spins alone, and a site's is that within a sphere whose radius is about 0.4 of its atom's shortest bond.", "A label such as Te1 counts that element's sites, in the structure's order.", "The values with spin–orbit coupling rest on a further run, with no atom moved and the spins started along c. All the others leave it out.", "Plain r²SCAN's moments in the antiferromagnetic metals that we tested were about right where the measured ones are large, but 1 to 2 μB too high where those are about 2 μB or less. Plain r²SCAN also gives moments, small or large, to many metals that have no magnetic order."], "caution": "Some of these results are doubtful; see the notes after them.", "structure": {"cell": {"a": 6.873, "b": 4.008, "c": 8.56, "beta": 108.59}, "sites": [["Mn", "2e", 0.2441, 0.25, 0.0096], ["Au", "2e", 0.8334, 0.25, 0.495], ["Te", "2e", 0.6628, 0.25, 0.1779], ["Te", "2e", 0.8467, 0.25, 0.8019]], "relaxed_in": "r²SCAN+rVV10", "starting_structure": "a calculated one from the Alexandria database"}, "values": {"magnetic_order": "antiferromagnetic", "kind_of_order_is_decided_in_this_method": true, "net_moment_μB_per_formula_unit": 0.0, "site_moments_μB": {"Mn": [4.03, -4.03], "Te1": [0.11, -0.11], "Te2": [0.11, -0.11]}, "with_spin_orbit": {"sizes_of_spin_moments_μB": {"Mn": 4.03}}, "without_it_on_the_same_k_points": {"sizes_of_spin_moments_μB": {"Mn": 4.02}}, "list_of_orders": [{"order": "the ground state's order (spins opposed in none of the Mn–Mn pairs at 3.92 Å, none at 4.10 Å and all at 8.25 Å)", "energy_meV_per_magnetic_atom": -17.0}, {"order": "parallel spins", "energy_meV_per_magnetic_atom": 0}, {"order": "spins opposed in all of the Mn–Mn pairs at 3.92 Å, none at 4.10 Å and all at 8.25 Å", "energy_meV_per_magnetic_atom": 41}, {"order": "spins opposed in all of the Mn–Mn pairs at 3.92 Å, none at 4.10 Å and none at 8.25 Å", "energy_meV_per_magnetic_atom": 64}]}, "ground_state": {"method": "r²SCAN+rVV10", "program": "dft", "energy_above_hull_meV_per_atom": 108}, "notes_on_the_results": {"notes": ["By their coarse meshes of k-points, the list's energies can be several meV off.", "Spins are parallel out to 8.02 Å, and opposed in all of the Mn–Mn pairs at 8.25 Å and in all at 8.53 Å. The spins form alternating (001) layers, 8.1 Å apart.", "This is the lowest state found from ten collinear starts. The list's distances and energies, per Mn, are from rougher runs with fewer k-points, on the structure relaxed from parallel spins. With the two compared states relaxed and with the full k-points, this state lies 14.6 meV per Mn below parallel spins. The list leaves out further states, from +69 up."]}}